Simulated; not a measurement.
{"formula": "Ti11Co4Pt9", "space_group": "P2/m", "property": "Bader charges", "method": {"name": "r²SCAN, with Bader's analysis of the density", "program": "our DFT code", "known_error": "In our tests on over 100 crystals, our DFT code's and VASP's mean charges of an element differed by 0.01 e in the median, and by about 0.3 e at most, in perchlorates, where our DFT code's match a calculation with all the electrons."}, "notes": ["Sites are numbered by element in the order of the structure's list, and are given only where an element's atoms differ by 0.05 e or more.", "A Bader charge is not an oxidation state: in a salt it's usually smaller, and in an alloy it also counts how the atoms share the space.", "Our own script averages the atoms' charges, and gives any maximum of the density on a bond between two like atoms of a non-metal or metalloid to those atoms.", "Electrons between the atoms, as in an electride, count as an atom's unless the density has a maximum there.", "The values leave out spin–orbit coupling.", "The remaining notes are on the crystal's structure and ground state.", "r²SCAN puts the magnetic metals Cr, Fe and Co too low in energy beside many of their compounds, so one that has been made can seem unstable, most of all where that element is among its competing phases.", "r²SCAN can give a metal moments that are too large, or that the real one lacks, and can choose the wrong order."], "caution": "The crystal's structure or ground state is in some doubt; see the notes after the results.", "structure": {"cell": {"a": 11.396, "b": 2.843, "c": 11.492, "beta": 110.47}, "sites": [["Ti", "1a", 0, 0, 0], ["Ti", "2m", 0.072, 0, 0.4214], ["Ti", "2m", 0.1588, 0, 0.8538], ["Ti", "2m", 0.3072, 0, 0.3114], ["Ti", "2m", 0.3692, 0, 0.6334], ["Ti", "2m", 0.4152, 0, 0.0727], ["Co", "2n", 0.2496, 0.5, 0.4566], ["Co", "2n", 0.4531, 0.5, 0.2522], ["Pt", "1h", 0.5, 0.5, 0.5], ["Pt", "2n", 0.0661, 0.5, 0.225], ["Pt", "2n", 0.1499, 0.5, 0.6405], ["Pt", "2n", 0.2203, 0.5, 0.0814], ["Pt", "2n", 0.3669, 0.5, 0.8493]], "relaxed_in": "r²SCAN", "starting_structure": "a calculated one from the Alexandria database"}, "values": {"mean_charges_e": {"Ti": 1.46, "Co": -0.92, "Pt": -1.38}, "charges_of_unlike_sites_e": {"Ti1": 1.4, "Ti2": 1.48, "Ti3": 1.47, "Ti4": 1.46, "Ti5": 1.45, "Ti6": 1.48, "Pt1": -1.22, "Pt2": -1.38, "Pt3": -1.36, "Pt4": -1.45, "Pt5": -1.42}, "mean_basin_volumes_Å3": {"Ti": 9.4, "Co": 13.7, "Pt": 21.1}}, "ground_state": {"method": "r²SCAN", "program": "our DFT code", "energy_above_hull_meV_per_atom": 18, "magnetic_order": "ferrimagnetic", "kind_of_order_is_decided_in_this_method": false}, "notes_on_the_results": {"notes": ["The remaining notes are on the crystal's structure and ground state.", "The crystal's relaxation began in space group Cmmm with 24 atoms in the primitive cell, and didn't keep that symmetry.", "The magnetic order is undecided, since the lowest states are too close to rank with confidence."]}, "run_times": {"this_property": ["Our DFT code, r²SCAN single point with Bader charges (24 atoms, 264 k-points, spin-polarised): 7.0 min on 16 vCPUs (AMD EPYC)."]}}